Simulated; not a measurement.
{"material": "amorphous Al₉₃Ta₇ oxide", "family": "amorphous high-κ oxides", "design": {"base": "Al", "second": "Ta", "second_percent": 7, "third": null, "third_percent": 0, "fourth": null, "fourth_percent": 0, "nitrogen": 0}, "nominal_atomic_percent": {"Al": 36.19, "O": 61.09, "Ta": 2.72}, "method": "One cell of this glass, which learned potentials quenched from the melt and DFT then relaxed. One cell's values scatter about the glass's. Springs kept the hot anions from pairing. So fast a quench leaves more disorder than a real glass has, and the composition may really crystallise or unmix. VASP then calculated the cells in r²SCAN+rVV10 at one k-point, without spin. A cell counts as relaxed if no force is over 0.15 eV/Å. A learned potential proposes how the ions follow a strain or a field, and directions in which it slides are pinned. That can leave one cell's modulus a fifth too high. The moduli are Voigt's averages, an upper bound. Neighbours are counted within 1.32 times the cation's usual distance to its three nearest anions, and their means are over the cations. The mean bond length averages each kind of bond's median. The formation energy is from the elements' crystals and molecules, whose runs had their own cutoff and k-meshes, with no correction. The electrons' responses are plain r²SCAN's. The spectrum is of independent electrons on a finer mesh, with the empty bands raised by HSE06's shift. Tauc's line is fitted where α is 30,000 to 200,000 per cm, and no gap is given where it ends well below the cells' lowest transitions. The index is at 633 nm, from ε∞ in a finite field, with that spectrum's dispersion.", "check_against_measurements": {"summary": "Against measurements on dense films and bulk glasses of oxides and oxynitrides, this method's mean error, and its root-mean-square error in a change, were: density 1% low and 5% (45 cases); Young's modulus 18% low and 21% (29 cases); index 1% high and 3% (34 cases); dielectric constant κ 3% low and 37% (76 cases); Tauc gap 13% low and 23% (31 cases, and 1 with no value). Over amorphous materials of all sorts, they were 1% high and 2% for 50 bond lengths, and 1% high and 13% for 53 coordination numbers. No formation energy or thermal conductivity was compared.", "properties": {"density": {"bar": "met", "least_change_taken_as_resolved": "12%"}, "Young's modulus": {"bar": "missed, with an error in a change of 21% (23% among films), against a bar of 11% and 64% for predicting no change", "least_change_taken_as_resolved": "26%"}, "refractive index": {"bar": "missed, with an error in a change of 4.1% among films, against a bar of 3.5% and 19% for predicting no change", "least_change_taken_as_resolved": "7%"}, "dielectric constant κ": {"bar": "missed, with an error in a change of 37% (45% among films), against a bar of 15% and 90% for predicting no change", "least_change_taken_as_resolved": "57%"}, "Tauc gap": {"bar": "missed, with an error in a change of 23%, against a bar of 9% and 39% for predicting no change", "least_change_taken_as_resolved": "26%"}, "mean bond length": {"bar": "missed, with an error in a change of 2.7% among films, against a bar of 2% and 22% for predicting no change", "least_change_taken_as_resolved": "4%"}, "mean coordination number": {"bar": "missed, with an error in a change of 13% (15% among films), against a bar of 10% and 69% for predicting no change", "least_change_taken_as_resolved": "17%"}}}, "atoms_in_the_cell": {"Al": 35, "O": 60, "Ta": 3}, "density_g_per_cm3": 3.737, "youngs_modulus_gpa": 145.151, "mean_coordination": 4.684, "mean_bond_length_angstrom": 1.83, "formation_energy_ev_per_atom": -3.203, "static_dielectric_constant": 8.911, "refractive_index": 1.718, "tauc_gap_ev": 4.802, "bulk_modulus_gpa": 116.046, "shear_modulus_gpa": 56.193, "electronic_dielectric_constant": 2.896, "hse06_gap_between_levels_at_gamma_ev": 4.416, "failures": [], "structure_from_the_learned_potential": {"cubic_cell_side_angstrom": 10.299, "positions_angstrom": {"Al": [[7.532, 7.066, 9.734], [5.634, 7.735, 4.943], [7.857, 1.015, 8.443], [1.36, 5.013, 4.138], [5.907, 6.727, 1.988], [6.637, 5.942, 6.744], [0.669, 3.698, 1.297], [0.678, 0.509, 7.767], [1.403, 0.182, 2.293], [9.473, 1.662, 3.511], [8.255, 3.612, 1.408], [10.048, 7.625, 3.999], [5.828, 3.871, 3.121], [9.247, 8.95, 1.006], [1.308, 10.086, 5.212], [2.786, 7.736, 4.013], [3.323, 2.441, 4.517], [0.12, 2.886, 8.67], [8.914, 6.02, 2.141], [5.809, 2.847, 6.286], [0.562, 3.2, 5.784], [3.763, 5.171, 5.983], [6.021, 9.572, 0.549], [6.214, 8.975, 7.773], [3.971, 10.15, 5.919], [8.854, 8.985, 6.38], [0.058, 7.692, 8.662], [6.171, 2.064, 0.485], [9.733, 5.621, 7.124], [2.568, 5.925, 8.708], [7.577, 8.851, 3.279], [3.331, 8.397, 1.366], [7.444, 3.961, 8.397], [3.231, 5.407, 1.659], [8.211, 4.22, 4.668]], "O": [[5.093, 8.148, 1.315], [9.665, 2.617, 2.025], [7.127, 2.291, 7.513], [6.778, 0.677, 9.833], [7.962, 0.798, 3.552], [10.158, 5.903, 3.615], [2.709, 5.996, 4.72], [8.7, 8.545, 4.671], [7.571, 9.237, 1.513], [5.592, 0.608, 1.781], [8.184, 5.414, 5.936], [7.457, 5.91, 8.455], [1.759, 3.262, 4.502], [3.122, 5.49, 10.285], [6.572, 7.8, 6.505], [6.05, 4.348, 7.294], [9.268, 4.087, 8.083], [2.851, 0.781, 4.814], [4.581, 2.631, 10.261], [9.581, 4.838, 0.994], [4.591, 2.554, 3.27], [7.863, 4.745, 2.97], [3.961, 10.188, 10.211], [2.329, 8.272, 10.269], [6.634, 7.264, 3.493], [0.163, 10.086, 1.181], [2.658, 9.339, 2.677], [6.385, 8.372, 9.409], [1.246, 3.065, 10.042], [4.679, 9.764, 7.566], [9.569, 1.293, 8.78], [5.327, 1.149, 5.495], [7.365, 6.37, 1.044], [9.463, 7.483, 7.117], [0.851, 9.193, 8.548], [3.05, 6.975, 2.418], [2.33, 9.843, 6.744], [0.505, 0.582, 3.774], [1.835, 4.534, 2.334], [4.034, 8.506, 5.034], [6.666, 3.269, 4.663], [9.345, 7.774, 2.364], [6.774, 2.739, 2.067], [3.29, 7.47, 8.055], [7.734, 9.849, 7.46], [3.002, 4.867, 7.463], [1.2, 8.346, 4.6], [5.271, 6.03, 5.495], [9.391, 2.898, 4.8], [7.421, 3.323, 10.103], [0.747, 6.114, 8.502], [10.134, 10.221, 6.271], [6.119, 9.535, 4.074], [2.265, 1.614, 1.706], [0.886, 2.273, 7.167], [0.489, 4.931, 5.881], [9.116, 7.886, 9.896], [2.168, 0.933, 8.814], [4.998, 5.191, 2.268], [4.192, 3.454, 5.662]], "Ta": [[2.897, 9.158, 8.664], [6.074, 1.092, 3.58], [3.02, 1.647, 0.016]]}}, "structure_relaxed_by_dft": {"cubic_cell_side_angstrom": 10.283, "positions_angstrom": {"Al": [[7.513, 7.051, 9.72], [5.622, 7.716, 4.934], [7.85, 1.013, 8.43], [1.351, 5.006, 4.132], [5.898, 6.729, 1.989], [6.619, 5.93, 6.74], [0.665, 3.706, 1.296], [0.695, 0.507, 7.748], [1.405, 0.181, 2.292], [9.455, 1.648, 3.5], [8.243, 3.605, 1.401], [10.022, 7.61, 3.991], [5.842, 3.883, 3.117], [9.228, 8.945, 1.001], [1.308, 10.062, 5.199], [2.782, 7.719, 4.006], [3.312, 2.435, 4.498], [0.126, 2.879, 8.654], [8.888, 6.019, 2.136], [5.797, 2.836, 6.282], [0.559, 3.19, 5.771], [3.759, 5.152, 5.969], [6.006, 9.557, 0.545], [6.201, 8.961, 7.764], [3.963, 10.135, 5.914], [8.847, 8.973, 6.374], [0.061, 7.677, 8.661], [6.157, 2.05, 0.496], [9.718, 5.614, 7.113], [2.57, 5.909, 8.689], [7.561, 8.892, 3.284], [3.323, 8.39, 1.358], [7.428, 3.96, 8.386], [3.238, 5.396, 1.654], [8.201, 4.213, 4.666]], "O": [[5.081, 8.14, 1.31], [9.656, 2.616, 2.026], [7.123, 2.288, 7.497], [6.762, 0.675, 9.81], [7.958, 0.756, 3.532], [10.13, 5.884, 3.604], [2.707, 5.98, 4.711], [8.681, 8.54, 4.666], [7.553, 9.223, 1.505], [5.579, 0.615, 1.77], [8.165, 5.403, 5.934], [7.442, 5.893, 8.445], [1.75, 3.254, 4.485], [3.148, 5.491, 10.262], [6.549, 7.782, 6.499], [6.023, 4.338, 7.288], [9.256, 4.079, 8.071], [2.852, 0.775, 4.796], [4.579, 2.639, 10.247], [9.563, 4.836, 0.994], [4.596, 2.562, 3.264], [7.835, 4.734, 2.969], [3.949, 10.166, 10.211], [2.308, 8.246, 10.254], [6.629, 7.276, 3.487], [0.16, 10.086, 1.18], [2.651, 9.318, 2.677], [6.363, 8.353, 9.395], [1.248, 3.065, 10.03], [4.668, 9.757, 7.561], [9.561, 1.291, 8.764], [5.315, 1.146, 5.5], [7.35, 6.359, 1.045], [9.448, 7.471, 7.113], [0.851, 9.178, 8.532], [3.059, 6.962, 2.413], [2.322, 9.839, 6.735], [0.507, 0.579, 3.77], [1.836, 4.533, 2.327], [4.024, 8.485, 5.033], [6.664, 3.244, 4.658], [9.347, 7.764, 2.349], [6.776, 2.722, 2.074], [3.301, 7.452, 8.037], [7.72, 9.83, 7.449], [2.989, 4.849, 7.443], [1.195, 8.324, 4.593], [5.267, 6.007, 5.474], [9.371, 2.882, 4.79], [7.41, 3.311, 10.09], [0.753, 6.103, 8.494], [10.122, 10.206, 6.26], [6.081, 9.537, 4.065], [2.279, 1.609, 1.722], [0.899, 2.269, 7.156], [0.479, 4.92, 5.865], [9.092, 7.881, 9.878], [2.174, 0.93, 8.8], [4.997, 5.189, 2.266], [4.184, 3.438, 5.645]], "Ta": [[2.898, 9.144, 8.654], [6.058, 1.11, 3.578], [3.008, 1.669, 0.018]]}}, "run_times": ["melt and quench on the learned potential PET-MAD-S 1.6 (with VASP's single points, to correct its pressure), 6 runs (97 to 103 atoms): 5,509 to 10,292 s each on 4 vCPUs (AMD EPYC).", "r²SCAN+rVV10 relaxation in VASP, 6 runs (97 to 103 atoms): 260 to 700 s each on 16 vCPUs (AMD EPYC, Intel Xeon).", "r²SCAN response to a field in VASP, 4 runs (97 to 103 atoms): 868 to 1,444 s each on 16 vCPUs (AMD EPYC).", "r²SCAN+rVV10 force constants in VASP, 4 runs (97 to 103 atoms): 431 to 702 s each on 16 vCPUs (AMD EPYC, Intel Xeon).", "r²SCAN+rVV10 elastic constants in VASP, 5 runs (98 to 103 atoms): 509 to 1,258 s each on 16 vCPUs (AMD EPYC, Intel Xeon).", "HSE06 levels in VASP, 4 runs (97 to 103 atoms): 111 to 157 s each on 16 vCPUs (AMD EPYC, Intel Xeon).", "r²SCAN optical spectrum in VASP, 4 runs (97 to 103 atoms): 358 to 531 s each on 16 vCPUs (AMD EPYC, Intel Xeon).", "r²SCAN+rVV10 elastic constants in VASP, with no result: 653 s on 16 vCPUs (AMD EPYC)."]}